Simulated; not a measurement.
{"material": "amorphous Mg₂Y₂O₅ on Ge", "family": "amorphous insulators on silicon, germanium and other cubic channels", "design": {"channel": "Ge", "host": "Y", "guest": "Mg", "share": 0.5, "nitrogen": 0}, "what": "one periodic stack of amorphous Mg₂Y₂O₅ and Ge(001), with two interfaces", "formula": "Mg30Y30Ge88O91", "method": "A stack is periodic, with two abrupt interfaces on Ge(001), and has no native oxide, interlayer, hydrogen or fixed charge. The insulator has just enough extra anions to take the electrons of the faces' cut bonds. The insulator was melted and quenched between the faces by the learned potential PET-MAD, with every mass set to 25 u, under restraints that keep the channel whole, its back bonds free of anions, the anions apart and the film unpolarised. Then r²SCAN relaxed it for up to about eight steps at one k-point, with the channel's inner planes held, and lined up the two sides by the potentials at their atoms. The insulator's edges are medians over 6 cells of the glass alone, which PET-MAD quenched and r²SCAN relaxed. They are from PBE0 with 1/ε∞ of exact exchange, in one snapshot of PET-MAD's zero-point and 300 K vibrations. The channel's edges are HSE06's at r²SCAN's lattice, with the valence edge raised as spin–orbit coupling raises r²SCAN's. The code is our DFT code, but for the channel's lattice and spin–orbit shift and the glass's ε∞, which are VASP's.", "check_against_measurements": {"summary": "This method failed its check, against internal photoemission from one group on 12 channels and photoemission from seven groups on silicon. Between channels, a change in the insulator's conduction edge over the channel's valence edge was 0.68 eV off (root mean square), where 0.5 was allowed and predicting no change gives 0.70. A change of insulator was 0.69 eV off for electrons, against 0.64, and 0.87 for holes, against 0.92. Without silica, both were about twice as far off as predicting no change. Against internal photoemission, the conduction edges of insulators other than silica lay 0.5 eV too low on silicon, on average, and 0.5 eV too high on germanium. Barriers for holes were 0.7 eV too high on average, and Al₂O₃'s and HfO₂'s on silicon 0.9 to 2.3 eV too high. Nine of the alloy channels weren't compared, SiGe among them. The channel's gap, which the barrier for electrons subtracts, is unchecked, as are the density, the permittivity and the bonds.", "properties": {}}, "caveats": ["The potential feels no long-range field, and it sets where the ions near the interface end up, and so the interface's dipole. Melting eight pairs again in r²SCAN moved their mean barriers by up to 0.7 eV, and the standard errors leave that out.", "A stack has a gap if r²SCAN gives it over 0.3 eV at its one k-point. The others are averaged in, and the mean is unsound if they are the majority.", "By our own rule, a cell is partly crystallised if its cations' strongest Bragg peak is over half a perfect crystal's. Glassy ones have 0.15 to 0.4 of it, and some lie between.", "The hybrid's gaps of these glasses can miss those of real films by about 2 eV either way. Silica's is 9.9 eV against a measured 8.9 (Afanas'ev and Stesmans, 2000)."], "this_stack": {"electron_barrier_ev": 2.425, "hole_barrier_ev": 2.632, "r2scan_gap_at_one_k_point_ev": 0.887}, "mean_of_all_stacks": {"electron_barrier_ev": 2.555, "hole_barrier_ev": 2.498, "percent_with_a_gap": 90.0}, "partly_crystallised": false, "strongest_bragg_peak_of_the_cations": 0.23, "mean_atom_of_the_channel_faces": {"bonds_to_insulator_anions": 2.062, "bonds_to_insulator_cations": 0.125, "bonds_along_the_face": 0.0, "share_with_under_four_bonds": 0.0}, "largest_force_left_ev_angstrom": 0.307, "quench_ps": 13.8, "structure_from_learned_potential": {"lattice_angstrom": [[11.361, 0.0, 0.0], [0.0, 11.361, 0.0], [0.0, 0.0, 32.269]], "sites_fractional": [["Ge", 0.9837, 0.0113, 0.4395], ["Ge", 0.2678, 0.2492, 0.4419], ["Ge", 0.9986, 0.4626, 0.4403], ["Ge", 0.2773, 0.7851, 0.4447], ["Ge", 0.5109, 0.0026, 0.4401], ["Ge", 0.7665, 0.2614, 0.4382], ["Ge", 0.4794, 0.4848, 0.4431], ["Ge", 0.7792, 0.7678, 0.4431], ["Ge", 0.1315, 0.3601, 0.3948], ["Ge", 0.3856, 0.1265, 0.3957], ["Ge", 0.1276, 0.8869, 0.4004], ["Ge", 0.3718, 0.63, 0.4002], ["Ge", 0.6252, 0.3809, 0.3987], ["Ge", 0.869, 0.1265, 0.3916], ["Ge", 0.636, 0.872, 0.3979], ["Ge", 0.8898, 0.6228, 0.401], ["Ge", 0.0005, 0.2475, 0.3505], ["Ge", 0.2534, 0.003, 0.3534], ["Ge", 0.0066, 0.7531, 0.3552], ["Ge", 0.2505, 0.5007, 0.354], ["Ge", 0.505, 0.2555, 0.3526], ["Ge", 0.7476, 0.9976, 0.351], ["Ge", 0.5016, 0.75, 0.3546], ["Ge", 0.7547, 0.5056, 0.355], ["Ge", 0.125, 0.125, 0.3081], ["Ge", 0.375, 0.375, 0.3081], ["Ge", 0.125, 0.625, 0.3081], ["Ge", 0.375, 0.875, 0.3081], ["Ge", 0.625, 0.125, 0.3081], ["Ge", 0.875, 0.375, 0.3081], ["Ge", 0.625, 0.625, 0.3081], ["Ge", 0.875, 0.875, 0.3081], ["Ge", 0.0, 0.0, 0.2641], ["Ge", 0.25, 0.25, 0.2641], ["Ge", 0.0, 0.5, 0.2641], ["Ge", 0.25, 0.75, 0.2641], ["Ge", 0.5, 0.0, 0.2641], ["Ge", 0.75, 0.25, 0.2641], ["Ge", 0.5, 0.5, 0.2641], ["Ge", 0.75, 0.75, 0.2641], ["Ge", 0.125, 0.375, 0.22], ["Ge", 0.375, 0.125, 0.22], ["Ge", 0.125, 0.875, 0.22], ["Ge", 0.375, 0.625, 0.22], ["Ge", 0.625, 0.375, 0.22], ["Ge", 0.875, 0.125, 0.22], ["Ge", 0.625, 0.875, 0.22], ["Ge", 0.875, 0.625, 0.22], ["Ge", 0.0, 0.25, 0.176], ["Ge", 0.25, 0.0, 0.176], ["Ge", 0.0, 0.75, 0.176], ["Ge", 0.25, 0.5, 0.176], ["Ge", 0.5, 0.25, 0.176], ["Ge", 0.75, 0.0, 0.176], ["Ge", 0.5, 0.75, 0.176], ["Ge", 0.75, 0.5, 0.176], ["Ge", 0.125, 0.125, 0.132], ["Ge", 0.375, 0.375, 0.132], ["Ge", 0.125, 0.625, 0.132], ["Ge", 0.375, 0.875, 0.132], ["Ge", 0.625, 0.125, 0.132], ["Ge", 0.875, 0.375, 0.132], ["Ge", 0.625, 0.625, 0.132], ["Ge", 0.875, 0.875, 0.132], ["Ge", 0.0012, 0.0017, 0.0882], ["Ge", 0.2671, 0.239, 0.0893], ["Ge", 0.0041, 0.4989, 0.0866], ["Ge", 0.2566, 0.749, 0.0837], ["Ge", 0.4939, 0.0068, 0.0882], ["Ge", 0.744, 0.2593, 0.0892], ["Ge", 0.4993, 0.5033, 0.0862], ["Ge", 0.7445, 0.7487, 0.0846], ["Ge", 0.1605, 0.3826, 0.0502], ["Ge", 0.3712, 0.1137, 0.0373], ["Ge", 0.1333, 0.8918, 0.041], ["Ge", 0.4022, 0.642, 0.0373], ["Ge", 0.6153, 0.3688, 0.0417], ["Ge", 0.8758, 0.1376, 0.0497], ["Ge", 0.6208, 0.8925, 0.042], ["Ge", 0.8666, 0.6143, 0.0406], ["Ge", 0.0221, 0.2604, 0.015], ["Ge", 0.1866, 0.0205, 0.9766], ["Ge", 0.9766, 0.7735, 0.006], ["Ge", 0.2882, 0.4906, 0.9975], ["Ge", 0.5603, 0.1861, 0.0013], ["Ge", 0.758, 0.0231, 0.0011], ["Ge", 0.4646, 0.839, 0.9896], ["Ge", 0.7187, 0.505, 0.9918], ["O", 0.9433, 0.9594, 0.8624], ["O", 0.8317, 0.4587, 0.6447], ["O", 0.2108, 0.9959, 0.8338], ["O", 0.0172, 0.6588, 0.5463], ["O", 0.4945, 0.5453, 0.7965], ["O", 0.6236, 0.0544, 0.6066], ["O", 0.404, 0.6327, 0.9108], ["O", 0.5244, 0.8827, 0.9416], ["O", 0.0041, 0.7224, 0.9531], ["O", 0.5273, 0.2795, 0.5574], ["Mg", 0.6084, 0.2877, 0.8378], ["Mg", 0.2185, 0.0527, 0.8888], ["O", 0.509, 0.7895, 0.8508], ["Y", 0.8354, 0.8038, 0.8309], ["Y", 0.4465, 0.6107, 0.7321], ["Y", 0.2313, 0.7313, 0.9302], ["O", 0.7801, 0.9562, 0.5488], ["O", 0.5034, 0.525, 0.604], ["Mg", 0.1512, 0.769, 0.6467], ["Mg", 0.7361, 0.0836, 0.6542], ["Mg", 0.1749, 0.2695, 0.6159], ["O", 0.7412, 0.402, 0.8248], ["O", 0.3659, 0.4222, 0.7346], ["O", 0.5341, 0.0382, 0.4932], ["O", 0.1207, 0.4231, 0.6389], ["O", 0.9048, 0.6249, 0.8439], ["O", 0.8323, 0.9347, 0.6346], ["O", 0.9805, 0.2318, 0.8115], ["Mg", 0.9284, 0.8081, 0.6601], ["O", 0.7052, 0.0055, 0.7079], ["O", 0.2634, 0.202, 0.4943], ["Mg", 0.7438, 0.6395, 0.7337], ["Mg", 0.19, 0.7236, 0.7261], ["Y", 0.9973, 0.4972, 0.6838], ["Y", 0.9437, 0.2703, 0.5186], ["Mg", 0.7183, 0.205, 0.922], ["O", 0.0177, 0.4698, 0.9029], ["O", 0.757, 0.8285, 0.8936], ["Y", 0.3703, 0.2441, 0.9128], ["Y", 0.2868, 0.517, 0.6223], ["O", 0.5037, 0.2419, 0.7922], ["O", 0.8843, 0.8901, 0.4562], ["O", 0.0791, 0.8961, 0.6125], ["O", 0.266, 0.9829, 0.558], ["O", 0.7496, 0.7298, 0.4946], ["O", 0.6201, 0.6116, 0.97], ["Mg", 0.5124, 0.3418, 0.6139], ["Y", 0.1621, 0.8405, 0.8068], ["O", 0.346, 0.3206, 0.6328], ["O", 0.2686, 0.4551, 0.8257], ["Mg", 0.0696, 0.5666, 0.8555], ["O", 0.3125, 0.8423, 0.9796], ["O", 0.0175, 0.067, 0.7276], ["Y", 0.4042, 0.2646, 0.6967], ["Y", 0.4071, 0.9092, 0.5232], ["Y", 0.527, 0.4725, 0.9255], ["O", 0.7332, 0.4189, 0.9449], ["O", 0.2976, 0.9119, 0.6633], ["O", 0.7556, 0.2555, 0.752], ["O", 0.2949, 0.0913, 0.9471], ["Y", 0.8945, 0.5866, 0.5923], ["Mg", 0.2179, 0.0042, 0.6181], ["O", 0.1833, 0.7039, 0.8638], ["O", 0.6194, 0.5577, 0.7009], ["O", 0.7862, 0.9829, 0.7933], ["Y", 0.7312, 0.3693, 0.6986], ["O", 0.3072, 0.6581, 0.6828], ["O", 0.3736, 0.3678, 0.4541], ["Y", 0.6615, 0.1327, 0.5451], ["O", 0.0794, 0.1821, 0.5671], ["O", 0.0873, 0.5889, 0.7336], ["O", 0.8536, 0.2151, 0.6588], ["O", 0.7185, 0.6629, 0.5912], ["O", 0.5614, 0.7802, 0.6478], ["Y", 0.9406, 0.0249, 0.5855], ["O", 0.187, 0.5758, 0.9679], ["Y", 0.6286, 0.1064, 0.7595], ["Mg", 0.1401, 0.3159, 0.8331], ["Mg", 0.3921, 0.931, 0.7171], ["O", 0.0709, 0.4359, 0.487], ["O", 0.001, 0.66, 0.6415], ["Mg", 0.5591, 0.8192, 0.7926], ["O", 0.6513, 0.5639, 0.8798], ["O", 0.8032, 0.7746, 0.7035], ["O", 0.0706, 0.8322, 0.6977], ["Mg", 0.6183, 0.6128, 0.6422], ["Y", 0.8879, 0.9269, 0.7387], ["O", 0.1518, 0.1305, 0.655], ["Y", 0.5995, 0.7298, 0.908], ["O", 0.3643, 0.4, 0.9614], ["Y", 0.3623, 0.6257, 0.8397], ["O", 0.394, 0.0983, 0.8694], ["O", 0.0228, 0.9345, 0.5311], ["O", 0.0376, 0.4597, 0.8076], ["O", 0.7565, 0.2053, 0.4882], ["Y", 0.9122, 0.9048, 0.9245], ["O", 0.1248, 0.9414, 0.9322], ["O", 0.9461, 0.4176, 0.564], ["O", 0.3979, 0.8909, 0.452], ["O", 0.0473, 0.3274, 0.7236], ["O", 0.2509, 0.9387, 0.7524], ["Y", 0.6718, 0.8728, 0.5974], ["Mg", 0.6535, 0.5579, 0.8182], ["Mg", 0.643, 0.8471, 0.6966], ["O", 0.7019, 0.7075, 0.7895], ["O", 0.8706, 0.8878, 0.9936], ["Y", 0.3786, 0.3499, 0.5254], ["Mg", 0.0074, 0.1926, 0.6852], ["Mg", 0.8753, 0.3607, 0.7831], ["O", 0.9807, 0.7931, 0.7837], ["O", 0.4404, 0.0955, 0.7265], ["Mg", 0.0929, 0.5013, 0.5406], ["O", 0.8772, 0.3671, 0.4541], ["O", 0.5014, 0.5099, 0.4969], ["Mg", 0.8742, 0.8521, 0.5158], ["Mg", 0.0233, 0.5396, 0.9581], ["O", 0.0781, 0.1539, 0.9766], ["O", 0.5209, 0.7966, 0.5559], ["O", 0.8322, 0.1968, 0.5686], ["O", 0.9796, 0.3765, 0.9801], ["O", 0.1805, 0.2339, 0.8857], ["Y", 0.0277, 0.2811, 0.9218], ["Y", 0.5764, 0.6215, 0.5479], ["Y", 0.1822, 0.4415, 0.76], ["O", 0.2854, 0.6943, 0.7782], ["O", 0.8634, 0.2595, 0.8933], ["O", 0.6698, 0.1413, 0.865], ["O", 0.5752, 0.2968, 0.6693], ["Mg", 0.3885, 0.7759, 0.6416], ["O", 0.2261, 0.2443, 0.7836], ["O", 0.4856, 0.361, 0.8739], ["O", 0.5091, 0.8058, 0.7341], ["Mg", 0.9638, 0.604, 0.779], ["O", 0.5541, 0.2294, 0.9471], ["Mg", 0.0724, 0.1892, 0.764], ["Mg", 0.1551, 0.9837, 0.7014], ["Mg", 0.1486, 0.0802, 0.5235], ["Y", 0.8245, 0.4672, 0.8805], ["Y", 0.5437, 0.9909, 0.8701], ["Y", 0.1423, 0.7992, 0.5548], ["Y", 0.3491, 0.0908, 0.7962], ["Mg", 0.875, 0.3171, 0.6099], ["O", 0.2632, 0.7111, 0.6026], ["O", 0.0308, 0.1163, 0.4762], ["O", 0.7866, 0.0585, 0.9481], ["O", 0.2652, 0.7731, 0.4991], ["O", 0.5247, 0.9879, 0.803], ["O", 0.2507, 0.4503, 0.559], ["Mg", 0.4128, 0.3854, 0.7983], ["O", 0.8509, 0.5057, 0.7418], ["Y", 0.8576, 0.1148, 0.8398]]}, "structure_after_r2scan": {"lattice_angstrom": [[11.361, 0.0, 0.0], [0.0, 11.361, 0.0], [0.0, 0.0, 32.269]], "sites_fractional": [["Ge", 0.9763, 0.0057, 0.4373], ["Ge", 0.2591, 0.242, 0.4397], ["Ge", 0.9895, 0.454, 0.4399], ["Ge", 0.2677, 0.7776, 0.4416], ["Ge", 0.5004, 0.9919, 0.4388], ["Ge", 0.7571, 0.2562, 0.4366], ["Ge", 0.4685, 0.4765, 0.4424], ["Ge", 0.7736, 0.7621, 0.439], ["Ge", 0.1244, 0.3572, 0.3943], ["Ge", 0.3814, 0.1216, 0.3951], ["Ge", 0.1225, 0.8844, 0.3991], ["Ge", 0.3671, 0.6243, 0.3993], ["Ge", 0.618, 0.3779, 0.3984], ["Ge", 0.8647, 0.1251, 0.3905], ["Ge", 0.6309, 0.8695, 0.3965], ["Ge", 0.8873, 0.6185, 0.4], ["Ge", 0.9969, 0.2449, 0.3494], ["Ge", 0.2509, 0.9993, 0.3523], ["Ge", 0.0036, 0.75, 0.3539], ["Ge", 0.2465, 0.4961, 0.3531], ["Ge", 0.5009, 0.2518, 0.3519], ["Ge", 0.7446, 0.9952, 0.3499], ["Ge", 0.4976, 0.7468, 0.3536], ["Ge", 0.7516, 0.5014, 0.3544], ["Ge", 0.125, 0.125, 0.3081], ["Ge", 0.375, 0.375, 0.3081], ["Ge", 0.125, 0.625, 0.3081], ["Ge", 0.375, 0.875, 0.3081], ["Ge", 0.625, 0.125, 0.3081], ["Ge", 0.875, 0.375, 0.3081], ["Ge", 0.625, 0.625, 0.3081], ["Ge", 0.875, 0.875, 0.3081], ["Ge", 0.0, 0.0, 0.2641], ["Ge", 0.25, 0.25, 0.2641], ["Ge", 0.0, 0.5, 0.2641], ["Ge", 0.25, 0.75, 0.2641], ["Ge", 0.5, 0.0, 0.2641], ["Ge", 0.75, 0.25, 0.2641], ["Ge", 0.5, 0.5, 0.2641], ["Ge", 0.75, 0.75, 0.2641], ["Ge", 0.125, 0.375, 0.22], ["Ge", 0.375, 0.125, 0.22], ["Ge", 0.125, 0.875, 0.22], ["Ge", 0.375, 0.625, 0.22], ["Ge", 0.625, 0.375, 0.22], ["Ge", 0.875, 0.125, 0.22], ["Ge", 0.625, 0.875, 0.22], ["Ge", 0.875, 0.625, 0.22], ["Ge", 0.0, 0.25, 0.176], ["Ge", 0.25, 0.0, 0.176], ["Ge", 0.0, 0.75, 0.176], ["Ge", 0.25, 0.5, 0.176], ["Ge", 0.5, 0.25, 0.176], ["Ge", 0.75, 0.0, 0.176], ["Ge", 0.5, 0.75, 0.176], ["Ge", 0.75, 0.5, 0.176], ["Ge", 0.125, 0.125, 0.132], ["Ge", 0.375, 0.375, 0.132], ["Ge", 0.125, 0.625, 0.132], ["Ge", 0.375, 0.875, 0.132], ["Ge", 0.625, 0.125, 0.132], ["Ge", 0.875, 0.375, 0.132], ["Ge", 0.625, 0.625, 0.132], ["Ge", 0.875, 0.875, 0.132], ["Ge", 0.0034, 0.9967, 0.0883], ["Ge", 0.268, 0.235, 0.0911], ["Ge", 0.0019, 0.4966, 0.0881], ["Ge", 0.2569, 0.7482, 0.0844], ["Ge", 0.497, 0.0064, 0.0874], ["Ge", 0.7455, 0.2529, 0.0891], ["Ge", 0.5001, 0.5029, 0.0873], ["Ge", 0.7433, 0.748, 0.0846], ["Ge", 0.1485, 0.3695, 0.0535], ["Ge", 0.3552, 0.0997, 0.0388], ["Ge", 0.134, 0.8839, 0.04], ["Ge", 0.3939, 0.6333, 0.0377], ["Ge", 0.6203, 0.3734, 0.0436], ["Ge", 0.8729, 0.1262, 0.0491], ["Ge", 0.6135, 0.8836, 0.04], ["Ge", 0.8646, 0.6067, 0.0415], ["Ge", 0.0195, 0.2456, 0.0155], ["Ge", 0.1745, 0.0043, 0.9754], ["Ge", 0.9872, 0.7522, 0.0074], ["Ge", 0.2807, 0.4702, 0.0049], ["Ge", 0.4851, 0.2468, 0.0028], ["Ge", 0.7764, 0.9853, 0.0023], ["Ge", 0.4553, 0.8136, 0.9884], ["Ge", 0.7165, 0.5046, 0.9928], ["O", 0.9278, 0.939, 0.8615], ["O", 0.8087, 0.4359, 0.643], ["O", 0.2036, 0.9641, 0.8327], ["O", 0.0046, 0.6401, 0.547], ["O", 0.4812, 0.5146, 0.7947], ["O", 0.604, 0.0383, 0.6048], ["O", 0.397, 0.5966, 0.9119], ["O", 0.5132, 0.859, 0.94], ["O", 0.0145, 0.6958, 0.9551], ["O", 0.5118, 0.267, 0.5564], ["Mg", 0.5901, 0.2607, 0.8395], ["Mg", 0.2011, 0.0284, 0.8871], ["O", 0.4946, 0.7635, 0.8509], ["Y", 0.82, 0.7809, 0.8296], ["Y", 0.4243, 0.5864, 0.7311], ["Y", 0.232, 0.6917, 0.9307], ["O", 0.7599, 0.944, 0.5474], ["O", 0.4798, 0.5066, 0.606], ["Mg", 0.121, 0.7485, 0.6434], ["Mg", 0.7179, 0.0615, 0.6528], ["Mg", 0.1559, 0.2501, 0.6146], ["O", 0.7243, 0.3734, 0.825], ["O", 0.3473, 0.3939, 0.7315], ["O", 0.5204, 0.0262, 0.4921], ["O", 0.0994, 0.4043, 0.637], ["O", 0.8891, 0.6008, 0.8428], ["O", 0.8114, 0.9116, 0.6324], ["O", 0.9599, 0.2113, 0.811], ["Mg", 0.8973, 0.7824, 0.6596], ["O", 0.6832, 0.9837, 0.7062], ["O", 0.2511, 0.1919, 0.4918], ["Mg", 0.722, 0.6168, 0.7339], ["Mg", 0.1696, 0.7093, 0.7251], ["Y", 0.9749, 0.4756, 0.6824], ["Y", 0.9278, 0.2563, 0.5169], ["Mg", 0.7, 0.1676, 0.9238], ["O", 0.0045, 0.4437, 0.902], ["O", 0.7535, 0.7944, 0.8941], ["Y", 0.3523, 0.2211, 0.9102], ["Y", 0.2675, 0.4986, 0.6219], ["O", 0.4862, 0.2136, 0.7941], ["O", 0.8745, 0.8881, 0.4523], ["O", 0.0643, 0.882, 0.6095], ["O", 0.2509, 0.9706, 0.5563], ["O", 0.7435, 0.7256, 0.4901], ["O", 0.6113, 0.6032, 0.9707], ["Mg", 0.4918, 0.3219, 0.6134], ["Y", 0.1504, 0.8069, 0.8075], ["O", 0.3246, 0.3, 0.6304], ["O", 0.261, 0.4201, 0.8252], ["Mg", 0.0522, 0.5445, 0.8553], ["O", 0.303, 0.8187, 0.9766], ["O", 0.0013, 0.0464, 0.7268], ["Y", 0.3739, 0.2345, 0.693], ["Y", 0.3906, 0.8977, 0.5212], ["Y", 0.5291, 0.448, 0.9279], ["O", 0.7348, 0.4184, 0.9467], ["O", 0.279, 0.8928, 0.6623], ["O", 0.7325, 0.234, 0.7494], ["O", 0.2876, 0.0704, 0.947], ["Y", 0.8734, 0.5673, 0.5895], ["Mg", 0.2041, 0.9863, 0.6168], ["O", 0.1743, 0.6718, 0.865], ["O", 0.5999, 0.5353, 0.7002], ["O", 0.7699, 0.9613, 0.7921], ["Y", 0.7043, 0.3515, 0.697], ["O", 0.2892, 0.6367, 0.6822], ["O", 0.3614, 0.3616, 0.4527], ["Y", 0.6453, 0.1191, 0.5436], ["O", 0.062, 0.167, 0.5669], ["O", 0.0667, 0.5703, 0.7312], ["O", 0.8426, 0.1871, 0.6553], ["O", 0.6959, 0.6434, 0.59], ["O", 0.5407, 0.7615, 0.6462], ["Y", 0.9223, 0.0085, 0.5846], ["O", 0.1907, 0.5273, 0.9648], ["Y", 0.6097, 0.0821, 0.7578], ["Mg", 0.127, 0.2939, 0.832], ["Mg", 0.3698, 0.9023, 0.7167], ["O", 0.0614, 0.4231, 0.4863], ["O", 0.974, 0.6389, 0.6402], ["Mg", 0.542, 0.7933, 0.7922], ["O", 0.6371, 0.5376, 0.8793], ["O", 0.7793, 0.7525, 0.7039], ["O", 0.0403, 0.8134, 0.6944], ["Mg", 0.5996, 0.5947, 0.6423], ["Y", 0.8742, 0.9033, 0.7374], ["O", 0.1419, 0.1131, 0.6552], ["Y", 0.5903, 0.7059, 0.907], ["O", 0.3796, 0.3614, 0.9774], ["Y", 0.3499, 0.5866, 0.8394], ["O", 0.3766, 0.0791, 0.8684], ["O", 0.0045, 0.9217, 0.5294], ["O", 0.028, 0.4401, 0.8068], ["O", 0.7419, 0.1974, 0.4861], ["Y", 0.9074, 0.8768, 0.9228], ["O", 0.105, 0.9341, 0.9312], ["O", 0.9294, 0.4002, 0.5625], ["O", 0.3891, 0.8801, 0.4499], ["O", 0.0293, 0.3081, 0.7224], ["O", 0.2231, 0.8831, 0.7487], ["Y", 0.65, 0.8562, 0.5948], ["Mg", 0.6383, 0.5303, 0.8175], ["Mg", 0.6209, 0.8253, 0.6958], ["O", 0.6848, 0.6831, 0.7902], ["O", 0.8781, 0.8635, 0.993], ["Y", 0.3636, 0.3367, 0.5238], ["Mg", 0.9936, 0.1715, 0.6839], ["Mg", 0.8509, 0.3357, 0.7811], ["O", 0.9668, 0.7698, 0.7834], ["O", 0.4114, 0.0691, 0.7275], ["Mg", 0.0795, 0.4848, 0.5408], ["O", 0.8657, 0.3622, 0.4535], ["O", 0.489, 0.4976, 0.4964], ["Mg", 0.8546, 0.8507, 0.5117], ["Mg", 0.0204, 0.5121, 0.9574], ["O", 0.0739, 0.1394, 0.9772], ["O", 0.4997, 0.7813, 0.554], ["O", 0.8155, 0.181, 0.5662], ["O", 0.9731, 0.3557, 0.9797], ["O", 0.1635, 0.2104, 0.8853], ["Y", 0.0082, 0.2554, 0.9215], ["Y", 0.5465, 0.602, 0.5504], ["Y", 0.1654, 0.426, 0.7585], ["O", 0.2667, 0.6505, 0.7781], ["O", 0.8406, 0.2348, 0.8948], ["O", 0.6499, 0.1105, 0.867], ["O", 0.5499, 0.271, 0.6693], ["Mg", 0.3658, 0.7551, 0.6406], ["O", 0.2077, 0.2187, 0.7821], ["O", 0.4793, 0.3341, 0.8791], ["O", 0.4896, 0.7799, 0.734], ["Mg", 0.9461, 0.58, 0.7779], ["O", 0.5468, 0.2174, 0.9529], ["Mg", 0.0518, 0.1716, 0.763], ["Mg", 0.1345, 0.9587, 0.6996], ["Mg", 0.134, 0.0694, 0.5229], ["Y", 0.8109, 0.4428, 0.8799], ["Y", 0.521, 0.9632, 0.8692], ["Y", 0.1245, 0.785, 0.5521], ["Y", 0.334, 0.0707, 0.7957], ["Mg", 0.8594, 0.2968, 0.6084], ["O", 0.2409, 0.692, 0.6015], ["O", 0.0179, 0.107, 0.4759], ["O", 0.7809, 0.0299, 0.9498], ["O", 0.2479, 0.7662, 0.4958], ["O", 0.5066, 0.9624, 0.8023], ["O", 0.239, 0.4383, 0.5577], ["Mg", 0.3972, 0.3572, 0.7917], ["O", 0.83, 0.4827, 0.7414], ["Y", 0.8381, 0.092, 0.8393]]}, "definitions": "The barrier for holes is the channel's valence edge less the insulator's, and that for electrons is the insulator's conduction edge less the channel's. By our own rule, the glass's valence edge passes over one filled level for every 20 anions, which in oxides usually puts it 0.2 to 0.7 eV under the highest, and with nitrogen can put it further. Its conduction edge passes over up to as many empty levels that are spread over fewer than ten atoms.", "run_times": ["r²SCAN and HSE06 on the channel's crystal in our DFT code (8 atoms): 44 s on 16 vCPUs (Intel Xeon).", "melt, quench and vibrations of the glass with PET-MAD, 6 runs (108 atoms): 1,428 to 1,977 s each on 4 vCPUs (AMD EPYC).", "r²SCAN relaxation of the glass in our DFT code, 6 runs (108 atoms): 84 to 479 s each on 16 vCPUs (AMD EPYC, Intel Xeon).", "levels of the glass in our DFT code, once with HSE06 and twice with dielectric-dependent PBE0, 6 runs (108 atoms): 195 to 563 s each on 16 vCPUs (AMD EPYC, Intel Xeon).", "melt and quench of the insulator on the channel with PET-MAD, 10 runs (239 atoms): 524 to 2,145 s each on 16 vCPUs (AMD EPYC, Intel Xeon).", "r²SCAN relaxation of the stack in our DFT code, 10 runs (239 atoms): 228 to 944 s each on 16 vCPUs (AMD EPYC, Intel Xeon)."]}